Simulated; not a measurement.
{"formula": "RbNaAg2Cl4", "space_group": "I222", "property": "relaxed structure and formation energy", "method": {"name": "r²SCAN+rVV10", "program": "dft"}, "notes": ["A learned potential took the relaxation's first steps, and DFT finished it. No distortion of lower symmetry was looked for, except any that an order of spins or orbitals brings, so the crystal may be unstable against one.", "The hull is built from a list of measured and predicted phases of these elements, in the same method. Most of those were relaxed by a learned potential and then loosely by DFT, which in a few left the potential's cell as it was.", "In our tests the cohesive energies of 22 transition metals missed by 0.4 eV per atom on average, and a compound carries its elements' errors in proportion.", "The formation energy is relative to bcc Rb, bcc Na, fcc Ag and Cl₂ molecules.", "Our list of phases has no other structure of this formula, so none was compared.", "r²SCAN+rVV10 puts Cu's and Ag's filled d levels too high, so such a compound's gap is typically 1 to 2 eV too narrow, and can close."], "values": {"formation_energy_eV_per_atom": -1.396, "energy_above_hull_meV_per_atom": 52, "cohesive_energy_eV_per_atom": 3.09, "band_gap_eV": 1.96, "gap_is_direct": false, "least_direct_gap_eV": 2.85, "density_g_per_cm3": 3.69, "volume_Å3_per_atom": 26.25, "magnetic_order": "none", "dimensions_of_bonding": 3, "is_polar": false, "nearest_neighbours_Å": {"Ag–Cl": 2.43, "Na–Cl": 2.66, "Rb–Cl": 3.26}, "neighbours": {"Rb": "8 Cl (4 at 3.26 and 4 at 3.36 Å)", "Na": "4 Cl at 2.66 Å [NaCl₄ tetrahedron, angles 104 to 113°]", "Ag": "4 Cl (2 at 2.43 and 2 at 2.95 Å, the nearest two 180° apart) and 1 Ag at 2.91 Å [AgCl₄, with angles of 88, 92, 138 and 180°]", "Cl": "2 Ag at 2.43 and 2.95 Å, 1 Na at 2.66 Å and 2 Rb at 3.26 and 3.36 Å"}, "shortest_distances_of_other_pairs_Å": {"Na–Ag": 3.83, "Rb–Na": 3.98, "Rb–Ag": 3.99}, "lowest_mixture_of_other_formulas": [{"formula": "AgCl", "space_group": "Fm-3m", "share_of_atoms": 0.375, "formation_energy_eV_per_atom": -0.673, "structure_is_from": "the Materials Project"}, {"formula": "Rb2AgCl3", "space_group": "Pnma", "share_of_atoms": 0.375, "formation_energy_eV_per_atom": -1.755, "structure_is_from": "the Materials Project"}, {"formula": "NaCl", "space_group": "Fm-3m", "share_of_atoms": 0.25, "formation_energy_eV_per_atom": -2.147, "structure_is_from": "the Materials Project"}], "energy_above_that_mixture_meV_per_atom": 52}, "structure": {"cell": {"a": 7.093, "b": 7.429, "c": 7.97}, "sites": [["Rb", "2a", 0, 0, 0], ["Na", "2c", 0, 0, 0.5], ["Ag", "4j", 0, 0.5, 0.1827], ["Cl", "8k", 0.2311, 0.2028, 0.3166]], "relaxed_in": "r²SCAN+rVV10", "before_relaxation": {"source": "a calculated one from the Alexandria database", "space_group": "I222", "cell": {"a": 7.193, "b": 7.745, "c": 8.499}, "sites": [["Rb", "2a", 0, 0, 0], ["Na", "2c", 0, 0, 0.5], ["Ag", "4j", 0, 0.5, 0.1774], ["Cl", "8k", 0.2342, 0.1901, 0.3188]]}}, "notes_on_the_results": {"notes": ["Through its 4 Cl, Na shares corners with 8 Ag. Through its 4 Cl, Ag shares corners with 4 Na and 4 Ag (Ag–Cl–Ag 154°). That count leaves out Rb.", "No moments survive from a start with parallel spins.", "The band gap is indirect, from the zone-boundary point k = (0, 0, 1) to Γ. The least direct gap lies at a point near k = (0, 0, 0.34). Here k is in the reciprocal axes of the conventional cell."], "on_the_method": {"known_error": "On compounds with a large volume per atom in our tests, it missed measured formation enthalpies by 0.06 eV per atom and volumes by 1.7% on average. Its competing phases and elements may have used any of our builds. Put on one zero, their energies agreed within 0.13 meV per atom in nine of ten, but about one magnetic run in fifty ended in another state."}}, "run_times": {"relaxation_and_ground_state": ["The learned potential PET-MAD, first guess at the structure, which DFT may not use (8 atoms): 13 s on 4 vCPUs (AMD EPYC).", "r²SCAN+rVV10 single point, 2 runs (8 atoms): 8 s (45 k-points, spin-polarised) and 16 s (192 k-points) on 4 vCPUs (Intel Xeon).", "r²SCAN+rVV10 relaxation (8 atoms, 45 k-points, 6 steps): 20 s on 4 vCPUs (Intel Xeon).", "r²SCAN+rVV10 single point with band energies, 3 runs (8 atoms, 45 k-points): from 14 s to 26 s (both of those: bands at 15 k-points) on 4 vCPUs (Intel Xeon), summing to 57 s.", "Together these used 7.6 vCPU-minutes."]}}